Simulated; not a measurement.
{"formula": "Cs2RbCd2Br7", "space_group": "I4/mmm", "property": "spin–orbit splittings at the band edges", "method": {"name": "r²SCAN with spin–orbit coupling", "program": "dft", "known_error": "In our tests on 11 semiconductors with no atom heavier than tellurium, r²SCAN's split-off energies were typically 5% under the measured ones (in Carrier and Wei, arXiv:cond-mat/0403409), while its gaps are usually too narrow, and its spin splittings have had only one test against measurement (Sakano et al., arXiv:1205.3005)."}, "notes": ["The bands, and so the gap, were made self-consistent with spin–orbit coupling, with no atom moved.", "The crystal has an inversion, which with time reversal keeps every level twofold, so no band's spins are split.", "Coordinates of k are in the reciprocal axes of the conventional cell.", "The remaining notes are on the crystal's structure and ground state.", "The gap of a halide in r²SCAN+rVV10 is typically 25 to 35% too narrow, by our tests."], "values": {"r²SCAN_gap_without_the_coupling_eV": 2.17, "r²SCAN_gap_with_the_coupling_eV": 2.09, "valence_top_at": "near k = (0.5, 0.42, 0.08)", "conduction_bottom_at": "Γ", "valence_spin_splitting_meV": 0, "valence_spin_splitting_coefficient_α_eV_Å": 0, "conduction_spin_splitting_meV": 0, "conduction_spin_splitting_coefficient_α_eV_Å": 0}, "structure": {"cell": {"a": 5.484, "c": 28.258}, "sites": [["Cs", "4e", 0, 0, 0.179], ["Rb", "2a", 0, 0, 0], ["Cd", "4e", 0, 0, 0.4014], ["Br", "2b", 0, 0, 0.5], ["Br", "4e", 0, 0, 0.3057], ["Br", "8g", 0, 0.5, 0.0913]], "relaxed_in": "r²SCAN+rVV10", "starting_structure": "a calculated one from the Alexandria database"}, "ground_state": {"method": "r²SCAN+rVV10", "program": "dft", "energy_above_hull_meV_per_atom": 22, "magnetic_order": "none"}, "notes_on_the_results": {"notes": ["Without the coupling, neither edge is a threefold level that lies clear of the other bands, so no split-off energy is given."]}, "run_times": {"this_property": ["r²SCAN single point, 2 runs (12 atoms): 8 s (25 k-points) and 11 s (100 k-points) on 4 vCPUs (Intel Xeon).", "r²SCAN single point with band energies, 2 runs (12 atoms, 25 k-points): 10 s (bands at 10 k-points) and 15 s (bands at 30 k-points) on 4 vCPUs (Intel Xeon).", "r²SCAN+SOC single point with band energies (12 atoms, 25 k-points, with a search for the band edges over many further k-points): 5 s on 16 vCPUs (AMD EPYC).", "Together these used 4.3 vCPU-minutes."]}}